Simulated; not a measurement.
{"formula": "KFeInF6", "space_group": "C2/c", "property": "magnetic ground state among collinear orders", "method": {"name": "r²SCAN+U (U = 2.5 eV on Fe)", "program": "dft", "known_error": "On oxides and halides with a U in our tests, it told rightly whether a magnet has a net moment or is an antiferromagnet in 158 of 184, missed measured ordered moments by 0.3 μB on average, and gave an order to 10 of 11 that really have none. Its competing phases and elements may have used any of our builds. Put on one zero, their energies agreed within 0.13 meV per atom in nine of ten, but about one magnetic run in fifty ended in another state."}, "notes": ["The moments are spins alone, and a site's is that within a sphere whose radius is about 0.4 of its atom's shortest bond.", "The crystal's structure is within 0.1 Å of space group P-31c.", "In our tests on five chlorides and bromides, the gap in r²SCAN with a U was up to 1.5 eV too narrow. We have tested no fluoride, whose gap may be several eV too narrow.", "With a U, an order of the d orbitals can distort a crystal far more than it really does."], "caution": "Some of these results are doubtful; see the notes after them.", "values": {"magnetic_order": "ferromagnetic", "kind_of_order_is_decided_in_this_method": false, "net_moment_μB_per_formula_unit": 4.0, "magnetisation_T": 0.31, "site_moments_μB": {"Fe": 3.5}}, "structure": {"cell": {"a": 5.59, "b": 9.739, "c": 11.076, "beta": 90.17}, "sites": [["K", "4a", 0, 0, 0], ["Fe", "4e", 0, 0.3339, 0.25], ["In", "4e", 0, 0.6677, 0.25], ["F", "8f", 0.1249, 0.4996, 0.3493], ["F", "8f", 0.1825, 0.1856, 0.3481], ["F", "8f", 0.1842, 0.1886, 0.8528]], "relaxed_in": "r²SCAN+U (U = 2.5 eV on Fe)", "starting_structure": "a calculated one from the Alexandria database"}, "ground_state": {"method": "r²SCAN+U", "program": "dft", "energy_above_hull_meV_per_atom": 33}, "notes_on_the_results": {"notes": ["The lowest orders that were compared lie within 1 meV per magnetic atom of each other, so in this method the crystal would order only below about 10 K, if at all, unless other pairs of spins couple more strongly.", "The crystal's relaxation began in space group P-31c with 18 atoms in the primitive cell, and didn't keep that symmetry.", "The magnetic order is undecided, since the lowest states are too close to rank with confidence. One of them has opposed spins and no net moment, and the values are for another.", "This is the lowest state found from 11 collinear starts. The gap depends on the order: in r²SCAN+U and on the same k-points, another state, with opposed spins and no net moment, has a gap that is 0.06 eV wider.", "The electrons with a U may settle in several states, and this is the lowest that a search found in this cell. The orbitals with a U have less symmetry than the starting structure, and the atoms were free to follow. A run that starts from free atoms' orbitals, with high parallel spins, ends instead in another insulating state. That lies 2 meV per atom above the lowest state that a search of the orbitals finds, with both on a starting guess that a learned potential had relaxed and DFT hadn't."]}}